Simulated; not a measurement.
{"formula": "Ag2CdGeTe3Se", "space_group": "Cm", "property": "point defect", "of": {"defect": "Sb on Ge's site"}, "method": {"name": "r²SCAN+rVV10 supercell at one k-point, searched from several starting structures in PBEsol, corrected for its size, and set against HSE06's band edges", "program": "VASP 6.6.1, with our DFT code for the band edges and the permittivity, and pydefect 0.10.1 for the correction", "known_error": "Twenty donors' levels were 0.15 eV from measured ones on average, but the seven deeper than 0.1 eV were 0.4 off and the worst 1.4; formation energies were 0.5 eV off for Schottky and Frenkel pairs, nearly all in halides, and a like calculation of neutral oxygen vacancies was 0.8 eV off."}, "notes": ["Charges from +1 to −1 were calculated, in a supercell of 48 atoms whose images lie 11.6 Å apart. There, at one mean-value k-point, away from Γ, VASP relaxed twelve defect structures with PBEsol, and then, with r²SCAN+rVV10, the best at each charge that the defect held. A relaxation stops, often at its first step in the second functional, once it is predicted to gain under 4 meV more in the first or 8 meV in the second, and that gain is counted. One that runs out of steps may have up to 50 meV left. The size correction (after Kumagai and Oba) uses a static permittivity of 11.3 to 12.0 by axis, from our DFT code's perturbation theory with r²SCAN. That functional gives this crystal a direct gap of only 0.30 eV, so the permittivity is a rough one, from a coarse k-mesh that avoids the points of high symmetry.", "The remaining notes are on the crystal's structure and ground state.", "The ground state's two gaps alone don't show whether spin–orbit coupling has inverted the bands.", "r²SCAN+rVV10 puts Cu's and Ag's filled d levels too high, so such a compound's gap is typically 0.6 to 1.1 eV too narrow, and can close.", "With spin–orbit coupling a gap in r²SCAN+rVV10 is usually too narrow, unless the bands are inverted, so it needn't be nearer the real one than the gap without."], "caution": "Some of these results are doubtful; see the notes after them.", "structure": {"cell": {"a": 8.714, "b": 8.848, "c": 7.561, "beta": 124.39}, "sites": [["Ag", "4b", 0, 0.2339, 0], ["Cd", "2a", 0.5094, 0, 0.4776], ["Ge", "2a", 0.0196, 0, 0.4802], ["Te", "2a", 0.6554, 0, 0.2217], ["Te", "4b", 0.1229, 0.234, 0.7317], ["Se", "2a", 0.1312, 0, 0.2537]], "relaxed_in": "r²SCAN+rVV10", "starting_structure": "a calculated one from the Open Quantum Materials Database"}, "values": {"host_band_gap_eV": 0.64, "stable_charges": [1, 0, -1], "transition_levels": [{"charges": "+1/0", "above_valence_band_eV": 0.39, "below_conduction_band_eV": 0.25}, {"charges": "0/-1", "above_valence_band_eV": 0.64, "below_conduction_band_eV": 0.0}], "formation_energy_with_fermi_level_at_valence_band_top_eV": {"+1": 0.72, "0": 1.1, "-1": 1.74}, "formation_energy_with_fermi_level_in_mid_gap_eV": 1.03, "growth_for_these_energies": {"favours_the_defect": "most", "chemical_potentials_from_elements_at_0_K_eV": {"Sb": -0.4, "Ge": -0.14}, "in_equilibrium_with": ["the phases into which the crystal would decompose, in its place", "elemental Te", "solid GeTe from Alexandria", "solid GeSbTe₃ (structure by analogy)"]}, "unpaired_electrons": {"+1": 0, "0": 1, "-1": 0}, "capture_of_a_carrier": {"charge_before": 0, "captures": "hole", "zero_phonon_line_eV": 0.39, "relaxation_energy_eV": 0.18, "mean_phonon_energy_meV": 15, "huang_rhys_factor": 11.5, "classical_barrier_to_nonradiative_capture_eV": 0.06, "emission_peak_if_radiative_eV": null, "emission_width_at_300_K_eV": null}}, "ground_state": {"method": "r²SCAN+rVV10", "program": "our DFT code", "energy_above_hull_meV_per_atom": 27, "magnetic_order": "none"}, "notes_on_the_results": {"notes": ["Aligned by the mean electrostatic potential, HSE06's valence-band top lies 0.27 eV below r²SCAN+rVV10's, and its conduction-band bottom 0.14 eV above r²SCAN+rVV10's, whose gap is 0.23 eV with the supercell's settings. These values leave out spin–orbit coupling, which narrows the ground state's gap by 0.11 eV. Unless it is said below, a deep level stays put while those edges move, so its depth changes by that edge's shift.", "At a charge of +1, it has 1 Se at 2.58 Å and 3 Te at 2.77 Å, where Ge had 1 Se at 2.40 Å and 3 Te at 2.61 Å. At a charge of 0, with one unpaired electron and 74% of the atoms' spin on one Se, three Te and one Sb, it has 1 Se at 2.68 Å and 3 Te at 2.86 to 2.90 Å, where Ge had 1 Se at 2.40 Å and 3 Te at 2.61 Å. At a charge of −1, it has 1 Se at 2.65 Å and 2 Te at 2.82 Å, where Ge had 1 Se at 2.40 Å and 3 Te at 2.61 Å (of which 1 Te is now 4.13 Å away), and lies 1.8 Å off the site.", "These energies put the crystal 27 meV per atom above its competing phases of other formulas, which is within the functional's error, so it is taken as level with them, which narrows the chemical potentials' range or fixes them.", "At a charge of 0 the defect can capture a hole from the valence-band top, which frees 0.39 eV. The atoms then move, by 3.2 amu^½ Å in mass-weighted distance, and give 0.18 eV to phonons, so the emission peaks at 0.21 eV. Of that relaxation, 0.03 eV is the correction for the cell's size, mostly for the ions' polarisation beyond it. The motion and its forces are only those within the cell. By the forces that set off that motion, the phonons' mean energy is 15 meV, and so the Huang–Rhys factor is 11. That makes the band 0.12 eV wide at half its height in the cold, and 0.23 eV at 300 K. The two states' parabolas cross 0.06 eV up, which is the classical barrier to capture without light. Any error in HSE06's gap passes into these energies. Stiff modes rule the phonons' mean energy, so the Huang–Rhys factor is a lower bound. By these energies so much of what the capture frees goes to phonons that it would hardly give light, so its peak and width are only for information. In our tests in GaN, this method's emission peaks were 0.15 to 0.9 eV too low.", "Not every starting structure settled in the search for a distortion that traps an electron at a charge of +1, so a lower state at a charge of 0 may have been missed.", "These further numbers aren't settled. At a charge of 0 the search for a trapped electron found one that is bound by 0.32 eV, but only 13% of it lies on its leading atom. The distortion that traps the electron costs 0.15 eV, so that its light would peak at 0.17 eV.", "The level (0/−1) lies inside r²SCAN's own conduction band, and would leave the gap if it moved with that edge to HSE06's. The level (0/−1) lies so near the conduction-band bottom that the charge −1 may not be stable. Only the nearest neighbours are listed, so longer bonds may be left out."]}, "run_times": {"this_property": ["Our DFT code, r²SCAN single point, 2 runs (8 atoms): 9 s (36 k-points) and 26 s (180 k-points) on 4 vCPUs (AMD EPYC).", "Our DFT code, r²SCAN single point with band energies (8 atoms, 100 k-points, bands at 147 k-points): 17 s on 16 vCPUs (AMD EPYC).", "Our DFT code, r²SCAN single point with band energies, 3 runs (8 atoms): from 18 s (75 k-points, bands at 4 k-points) to 22 s (100 k-points, bands at 30 k-points) on 4 vCPUs (AMD EPYC), summing to 59 s.", "Our DFT code, HSE06 single point with band energies, 2 runs (8 atoms, 75 k-points): 2.5 min (bands at 3 k-points) and 5.2 min (bands at 5 k-points) on 16 vCPUs (AMD EPYC).", "Our DFT code, HSE06 single point (8 atoms, 75 k-points): 2.1 min on 16 vCPUs (AMD EPYC).", "Our DFT code, r²SCAN DFPT permittivity and Born charges with their ground state (8 atoms, 32 k-points): 3.3 min on 16 vCPUs (AMD EPYC).", "Our DFT code, r²SCAN DFPT Γ-point phonons with their ground state (8 atoms, 32 k-points): 12 min on 16 vCPUs (AMD EPYC).", "pydefect, finite-size charge corrections, 18 runs: 2 to 3 s each on 4 vCPUs, summing to 42 s.", "Its runs, timed or not, include those on the perfect crystal, and any on an element, but not those behind its hull of competing phases."]}}